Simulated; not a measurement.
{"formula": "MgAl2O4", "space_group": "Fd-3m", "property": "the elastic constants, and the bulk, shear and Young's moduli", "method": {"name": "small strains, starting from the crystal as relaxed in vdW-DF2", "program": "VASP 6.6.1", "run_in": "vdW-DF2", "as_run": ["VASP strained the relaxed crystal, in vdW-DF2."], "in_general": "The cell is strained slightly along each independent direction, its atoms are relaxed, and the elastic constants are read from the stresses, in the ground state's own method and magnetic order. The moduli are Hill's means for a dense polycrystal at 0 K. They say how a perfect crystal gives at first, and nothing of when it yields or breaks. Our DFT code, VASP or ABINIT gives the forces and stresses, and our own scripts fit the constants to them. Outside our DFT code they also relax the atoms, and they correct VASP's stress for its cutoff."}, "notes": ["VASP strained the relaxed crystal, in vdW-DF2."], "structure": {"origin_choice": 2, "cell": {"a": 8.24}, "sites": [["Mg", "8a", 0.125, 0.125, 0.125], ["Al", "16d", 0.5, 0.5, 0.5], ["O", "32e", 0.2636, 0.2636, 0.2636]], "relaxed_in": "vdW-DF2", "starting_structure": "a measured one from the Crystallography Open Database"}, "values": {"bulk_modulus_in_GPa": 173, "shear_modulus_in_GPa": 100, "Young's_modulus_in_GPa": 252}, "notes_on_the_results": {"notes": ["Elastic constants in GPa (atoms relaxed under strains of about 1%): C₁₁ = 251, C₁₂ = 135, C₄₄ = 144.", "A polycrystal, by Hill's mean: bulk modulus 173 GPa, shear modulus 100 GPa, Young's modulus 252 GPa, Poisson's ratio 0.26."]}, "run_times": {"this_calculation": ["The learned potential PET-OMat, finite-difference Hessian to precondition DFT's relaxation, 2 runs (14 atoms): 9 to 10 s each on 4 vCPUs (AMD EPYC).", "VASP, vdW-DF2 relaxation in a fixed cell for the elastic constants, 2 runs (14 atoms, 5×5×5 k-mesh, 3 steps): 1.8 to 2.0 min each on 16 vCPUs (AMD EPYC).", "Together these used 62 vCPU-minutes."]}}